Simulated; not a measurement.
{"material": "amorphous SrTiO₃ on AlGaAs₂", "family": "amorphous insulators on silicon, germanium and other cubic channels", "design": {"channel": "AlGaAs2", "host": "Sr", "guest": "Ti", "share": 0.5, "nitrogen": 0}, "what": "one periodic stack of amorphous SrTiO₃ and AlGaAs₂(001), with two interfaces", "formula": "Al24Ga24Sr26Ti26As40O90", "method": "A stack is periodic, with two abrupt interfaces on AlGaAs₂(001), and has no native oxide, interlayer, hydrogen or fixed charge. Both of the channel's faces end in Al and Ga. The insulator has just enough extra anions to take the electrons of the faces' cut bonds. The channel is an unstrained, ordered cell of eight atoms, and not a random alloy. The insulator was melted and quenched between the faces by the learned potential PET-MAD, with every mass set to 25 u, under restraints that keep the channel whole, its back bonds free of anions, the anions apart and the film unpolarised. Then r²SCAN relaxed it for up to about eight steps at one k-point, with the channel's inner planes held, and lined up the two sides by the potentials at their atoms. The insulator's edges are medians over 6 cells of the glass alone, which PET-MAD quenched and r²SCAN relaxed. They are from PBE0 with 1/ε∞ of exact exchange, in one snapshot of PET-MAD's zero-point and 300 K vibrations. The channel's edges are HSE06's at r²SCAN's lattice, with the valence edge raised as spin–orbit coupling raises r²SCAN's. The code is our DFT code, but for the channel's lattice and spin–orbit shift and the glass's ε∞, which are VASP's.", "check_against_measurements": {"summary": "This method failed its check, against internal photoemission from one group on 12 channels and photoemission from seven groups on silicon. Between channels, a change in the insulator's conduction edge over the channel's valence edge was 0.68 eV off (root mean square), where 0.5 was allowed and predicting no change gives 0.70. A change of insulator was 0.69 eV off for electrons, against 0.64, and 0.87 for holes, against 0.92. Without silica, both were about twice as far off as predicting no change. Against internal photoemission, the conduction edges of insulators other than silica lay 0.5 eV too low on silicon, on average, and 0.5 eV too high on germanium. Barriers for holes were 0.7 eV too high on average, and Al₂O₃'s and HfO₂'s on silicon 0.9 to 2.3 eV too high. Nine of the alloy channels weren't compared, SiGe among them. The channel's gap, which the barrier for electrons subtracts, is unchecked, as are the density, the permittivity and the bonds.", "properties": {}}, "caveats": ["The potential feels no long-range field, and it sets where the ions near the interface end up, and so the interface's dipole. Melting eight pairs again in r²SCAN moved their mean barriers by up to 0.7 eV, and the standard errors leave that out.", "A stack has a gap if r²SCAN gives it over 0.3 eV at its one k-point. The others are averaged in, and the mean is unsound if they are the majority.", "By our own rule, a cell is partly crystallised if its cations' strongest Bragg peak is over half a perfect crystal's. Glassy ones have 0.15 to 0.4 of it, and some lie between.", "The hybrid's gaps of these glasses can miss those of real films by about 2 eV either way. Silica's is 9.9 eV against a measured 8.9 (Afanas'ev and Stesmans, 2000)."], "this_stack": {"electron_barrier_ev": 1.115, "hole_barrier_ev": 2.897, "r2scan_gap_at_one_k_point_ev": 1.688}, "mean_of_all_stacks": {"electron_barrier_ev": 1.017, "hole_barrier_ev": 2.995, "percent_with_a_gap": 100.0}, "partly_crystallised": false, "strongest_bragg_peak_of_the_cations": 0.152, "mean_atom_of_the_channel_faces": {"bonds_to_insulator_anions": 1.938, "bonds_to_insulator_cations": 0.062, "bonds_along_the_face": 0.0, "share_with_under_four_bonds": 0.062}, "largest_force_left_ev_angstrom": 0.134, "quench_ps": 14.1, "structure_from_learned_potential": {"lattice_angstrom": [[11.347, 0.0, 0.0], [0.0, 11.347, 0.0], [0.0, 0.0, 33.833]], "sites_fractional": [["Al", 0.028, 0.0376, 0.4237], ["Ga", 0.231, 0.242, 0.4196], ["Al", 0.976, 0.4759, 0.4175], ["Ga", 0.2788, 0.7676, 0.4164], ["Al", 0.4633, 0.987, 0.4236], ["Ga", 0.7598, 0.2807, 0.4163], ["Al", 0.5154, 0.5364, 0.432], ["Ga", 0.726, 0.7285, 0.413], ["As", 0.1222, 0.3767, 0.3768], ["As", 0.3688, 0.1266, 0.3781], ["As", 0.1235, 0.8806, 0.3807], ["As", 0.3843, 0.6221, 0.3793], ["As", 0.6081, 0.3859, 0.3815], ["As", 0.8752, 0.1286, 0.3804], ["As", 0.6152, 0.8828, 0.3802], ["As", 0.8743, 0.6214, 0.3753], ["Al", 0.9989, 0.2489, 0.3354], ["Ga", 0.2478, 0.0001, 0.3359], ["Al", 0.0014, 0.7526, 0.3367], ["Ga", 0.2516, 0.5014, 0.3364], ["Al", 0.498, 0.2509, 0.3373], ["Ga", 0.7496, 0.0004, 0.3375], ["Al", 0.5016, 0.7519, 0.3358], ["Ga", 0.7441, 0.4966, 0.3359], ["As", 0.1246, 0.125, 0.2935], ["As", 0.3754, 0.375, 0.2935], ["As", 0.1246, 0.625, 0.2935], ["As", 0.3754, 0.875, 0.2935], ["As", 0.6246, 0.125, 0.2935], ["As", 0.8754, 0.375, 0.2935], ["As", 0.6246, 0.625, 0.2935], ["As", 0.8754, 0.875, 0.2935], ["Al", 0.0, 0.0, 0.2515], ["Ga", 0.25, 0.25, 0.2515], ["Al", 0.0, 0.5, 0.2515], ["Ga", 0.25, 0.75, 0.2515], ["Al", 0.5, 0.0, 0.2515], ["Ga", 0.75, 0.25, 0.2515], ["Al", 0.5, 0.5, 0.2515], ["Ga", 0.75, 0.75, 0.2515], ["As", 0.1246, 0.375, 0.2096], ["As", 0.3754, 0.125, 0.2096], ["As", 0.1246, 0.875, 0.2096], ["As", 0.3754, 0.625, 0.2096], ["As", 0.6246, 0.375, 0.2096], ["As", 0.8754, 0.125, 0.2096], ["As", 0.6246, 0.875, 0.2096], ["As", 0.8754, 0.625, 0.2096], ["Al", 0.0, 0.25, 0.1677], ["Ga", 0.25, 0.0, 0.1677], ["Al", 0.0, 0.75, 0.1677], ["Ga", 0.25, 0.5, 0.1677], ["Al", 0.5, 0.25, 0.1677], ["Ga", 0.75, 0.0, 0.1677], ["Al", 0.5, 0.75, 0.1677], ["Ga", 0.75, 0.5, 0.1677], ["As", 0.1246, 0.125, 0.1258], ["As", 0.3754, 0.375, 0.1258], ["As", 0.1246, 0.625, 0.1258], ["As", 0.3754, 0.875, 0.1258], ["As", 0.6246, 0.125, 0.1258], ["As", 0.8754, 0.375, 0.1258], ["As", 0.6246, 0.625, 0.1258], ["As", 0.8754, 0.875, 0.1258], ["Al", 0.0012, 0.9987, 0.0844], ["Ga", 0.2549, 0.2536, 0.0814], ["Al", 0.0049, 0.4976, 0.0814], ["Ga", 0.2516, 0.7446, 0.083], ["Al", 0.5006, 0.0002, 0.0838], ["Ga", 0.7554, 0.2489, 0.0829], ["Al", 0.5006, 0.4942, 0.0827], ["Ga", 0.7497, 0.749, 0.0853], ["As", 0.1323, 0.3731, 0.0359], ["As", 0.3989, 0.1351, 0.0369], ["As", 0.1193, 0.8681, 0.0404], ["As", 0.3761, 0.6181, 0.0414], ["As", 0.629, 0.3694, 0.0391], ["As", 0.8888, 0.1285, 0.0416], ["As", 0.6223, 0.8703, 0.0455], ["As", 0.8769, 0.6319, 0.0424], ["Al", 0.0362, 0.2173, 0.9942], ["Ga", 0.2277, 0.0327, 0.0154], ["Al", 0.9499, 0.7884, 0.9969], ["Ga", 0.2774, 0.4865, 0.9933], ["Al", 0.5731, 0.2213, 0.9884], ["Ga", 0.755, 0.994, 0.0083], ["Al", 0.513, 0.7356, 0.0014], ["Ga", 0.7331, 0.5262, 0.002], ["O", 0.5703, 0.2692, 0.9388], ["Ti", 0.0057, 0.0796, 0.5629], ["Ti", 0.7199, 0.7518, 0.5791], ["O", 0.8461, 0.8343, 0.5383], ["O", 0.6094, 0.8643, 0.555], ["Ti", 0.049, 0.916, 0.8499], ["Sr", 0.5361, 0.8833, 0.6481], ["Sr", 0.9258, 0.7642, 0.7813], ["O", 0.0131, 0.5419, 0.805], ["O", 0.6058, 0.1156, 0.5434], ["O", 0.0391, 0.8102, 0.722], ["O", 0.0902, 0.8053, 0.8849], ["O", 0.9095, 0.3463, 0.7548], ["Ti", 0.1098, 0.1057, 0.6468], ["O", 0.3792, 0.4245, 0.9556], ["Ti", 0.5002, 0.2528, 0.8881], ["O", 0.7452, 0.1872, 0.637], ["Sr", 0.6625, 0.3137, 0.7861], ["Ti", 0.7563, 0.0796, 0.7258], ["O", 0.0567, 0.5231, 0.7176], ["O", 0.9481, 0.3486, 0.8742], ["O", 0.4702, 0.1298, 0.7008], ["Sr", 0.4732, 0.71, 0.523], ["O", 0.2014, 0.5528, 0.9484], ["Ti", 0.1424, 0.5983, 0.4924], ["Sr", 0.8045, 0.5786, 0.492], ["O", 0.8875, 0.8934, 0.8448], ["O", 0.9006, 0.1096, 0.6931], ["O", 0.2246, 0.6581, 0.6839], ["Sr", 0.2251, 0.7686, 0.9399], ["O", 0.1977, 0.0469, 0.6056], ["O", 0.8825, 0.4475, 0.5435], ["Sr", 0.1825, 0.6651, 0.8374], ["O", 0.6226, 0.226, 0.8562], ["O", 0.8195, 0.7698, 0.4566], ["Ti", 0.3077, 0.491, 0.9068], ["O", 0.4356, 0.398, 0.8779], ["O", 0.7608, 0.9543, 0.6015], ["O", 0.0608, 0.9308, 0.5522], ["Ti", 0.6625, 0.593, 0.8274], ["O", 0.1209, 0.85, 0.8071], ["Sr", 0.2278, 0.4171, 0.6088], ["Ti", 0.3898, 0.4268, 0.5191], ["Ti", 0.8984, 0.5099, 0.5923], ["O", 0.3912, 0.1393, 0.8872], ["O", 0.6563, 0.0939, 0.9789], ["O", 0.8846, 0.6848, 0.5939], ["O", 0.616, 0.6325, 0.9848], ["O", 0.3123, 0.4253, 0.6894], ["O", 0.4749, 0.8767, 0.7208], ["O", 0.5342, 0.3297, 0.6564], ["Sr", 0.989, 0.5053, 0.9425], ["O", 0.7947, 0.4606, 0.628], ["O", 0.8674, 0.3871, 0.4381], ["O", 0.605, 0.874, 0.8887], ["O", 0.6463, 0.719, 0.6235], ["O", 0.1189, 0.0569, 0.8603], ["O", 0.1987, 0.4384, 0.8732], ["O", 0.1238, 0.1403, 0.4446], ["Sr", 0.5737, 0.5057, 0.9293], ["O", 0.5109, 0.0833, 0.4594], ["Ti", 0.0338, 0.4332, 0.7627], ["O", 0.3206, 0.8549, 0.5559], ["O", 0.0726, 0.1995, 0.5351], ["Sr", 0.3558, 0.4272, 0.8063], ["O", 0.7734, 0.4584, 0.9542], ["O", 0.7222, 0.9825, 0.4916], ["O", 0.5476, 0.5248, 0.8006], ["O", 0.1571, 0.2478, 0.6556], ["Ti", 0.5852, 0.1797, 0.4916], ["O", 0.7143, 0.7146, 0.7968], ["O", 0.294, 0.6035, 0.7625], ["O", 0.1078, 0.7702, 0.6045], ["O", 0.8468, 0.8903, 0.9791], ["O", 0.4976, 0.3024, 0.5078], ["Ti", 0.8505, 0.8943, 0.4864], ["Ti", 0.8193, 0.0439, 0.6417], ["Ti", 0.2337, 0.878, 0.5991], ["Ti", 0.4833, 0.7757, 0.8724], ["O", 0.0315, 0.5309, 0.4618], ["O", 0.3574, 0.6319, 0.8871], ["Sr", 0.3166, 0.9955, 0.8362], ["Ti", 0.2262, 0.5431, 0.7175], ["O", 0.4653, 0.3407, 0.7501], ["Ti", 0.7065, 0.9946, 0.548], ["O", 0.3226, 0.8644, 0.641], ["O", 0.1786, 0.3653, 0.7649], ["O", 0.4249, 0.8137, 0.97], ["O", 0.6344, 0.0541, 0.7666], ["Sr", 0.6844, 0.9228, 0.823], ["O", 0.9841, 0.2765, 0.9514], ["O", 0.8629, 0.0879, 0.5428], ["O", 0.145, 0.1163, 0.9798], ["O", 0.6737, 0.6319, 0.5493], ["O", 0.6362, 0.6244, 0.4431], ["O", 0.7647, 0.4639, 0.8292], ["O", 0.3542, 0.0507, 0.7668], ["Sr", 0.9011, 0.2781, 0.5016], ["O", 0.7158, 0.2368, 0.4678], ["O", 0.3634, 0.8677, 0.891], ["O", 0.9679, 0.1099, 0.6165], ["Sr", 0.8517, 0.7846, 0.9082], ["Ti", 0.5917, 0.1751, 0.6613], ["O", 0.2707, 0.3146, 0.4675], ["Sr", 0.5938, 0.5115, 0.6162], ["O", 0.4461, 0.5242, 0.478], ["Sr", 0.4023, 0.1099, 0.5704], ["O", 0.7069, 0.2297, 0.7179], ["O", 0.9831, 0.9634, 0.4665], ["Sr", 0.5101, 0.6876, 0.7549], ["O", 0.6078, 0.6419, 0.8752], ["Sr", 0.1996, 0.9119, 0.4929], ["Sr", 0.0152, 0.6804, 0.6624], ["O", 0.3709, 0.8792, 0.4426], ["Sr", 0.794, 0.2681, 0.9194], ["O", 0.687, 0.0139, 0.6823], ["Sr", 0.269, 0.2148, 0.7227], ["O", 0.1297, 0.0266, 0.6947], ["Ti", 0.995, 0.7791, 0.5646], ["O", 0.914, 0.596, 0.8806], ["O", 0.2969, 0.2963, 0.5509], ["O", 0.4365, 0.5041, 0.562], ["Ti", 0.9172, 0.479, 0.847], ["O", 0.915, 0.9019, 0.6611], ["O", 0.2911, 0.0884, 0.5109], ["Ti", 0.473, 0.4074, 0.7014], ["O", 0.0472, 0.6932, 0.5248], ["Ti", 0.2217, 0.2234, 0.5091], ["Ti", 0.4881, 0.0253, 0.7405], ["Sr", 0.4903, 0.983, 0.9353], ["O", 0.0358, 0.4912, 0.6172], ["O", 0.2283, 0.7061, 0.4657], ["Sr", 0.1289, 0.2314, 0.8975], ["O", 0.524, 0.0886, 0.6258], ["O", 0.2304, 0.5049, 0.5218], ["O", 0.536, 0.5475, 0.6989], ["O", 0.4753, 0.8114, 0.821], ["Ti", 0.9747, 0.9492, 0.7074], ["Sr", 0.8719, 0.3245, 0.6797], ["O", 0.861, 0.9588, 0.7488], ["O", 0.0013, 0.7146, 0.9572], ["Sr", 0.2541, 0.851, 0.714]]}, "structure_after_r2scan": {"lattice_angstrom": [[11.347, 0.0, 0.0], [0.0, 11.347, 0.0], [0.0, 0.0, 33.833]], "sites_fractional": [["Al", 0.0292, 0.0346, 0.4231], ["Ga", 0.2323, 0.2393, 0.4194], ["Al", 0.9759, 0.4727, 0.4169], ["Ga", 0.2766, 0.7675, 0.4135], ["Al", 0.4644, 0.9825, 0.4218], ["Ga", 0.7577, 0.2768, 0.4158], ["Al", 0.5161, 0.5308, 0.4298], ["Ga", 0.727, 0.7255, 0.4129], ["As", 0.1238, 0.3747, 0.3768], ["As", 0.3692, 0.1253, 0.3777], ["As", 0.1226, 0.8809, 0.3792], ["As", 0.3837, 0.6203, 0.3783], ["As", 0.6088, 0.3829, 0.3805], ["As", 0.8753, 0.1271, 0.3805], ["As", 0.6179, 0.8801, 0.3799], ["As", 0.8752, 0.62, 0.3751], ["Al", 0.9987, 0.2483, 0.3355], ["Ga", 0.248, 0.0004, 0.3352], ["Al", 0.0007, 0.7519, 0.3361], ["Ga", 0.2512, 0.5007, 0.3359], ["Al", 0.4971, 0.2494, 0.3367], ["Ga", 0.7499, 0.9997, 0.3371], ["Al", 0.5018, 0.751, 0.3357], ["Ga", 0.7445, 0.4961, 0.3355], ["As", 0.1246, 0.125, 0.2935], ["As", 0.3754, 0.375, 0.2935], ["As", 0.1246, 0.625, 0.2935], ["As", 0.3754, 0.875, 0.2935], ["As", 0.6246, 0.125, 0.2935], ["As", 0.8754, 0.375, 0.2935], ["As", 0.6246, 0.625, 0.2935], ["As", 0.8754, 0.875, 0.2935], ["Al", 0.0, 0.0, 0.2515], ["Ga", 0.25, 0.25, 0.2515], ["Al", 0.0, 0.5, 0.2515], ["Ga", 0.25, 0.75, 0.2515], ["Al", 0.5, 0.0, 0.2515], ["Ga", 0.75, 0.25, 0.2515], ["Al", 0.5, 0.5, 0.2515], ["Ga", 0.75, 0.75, 0.2515], ["As", 0.1246, 0.375, 0.2096], ["As", 0.3754, 0.125, 0.2096], ["As", 0.1246, 0.875, 0.2096], ["As", 0.3754, 0.625, 0.2096], ["As", 0.6246, 0.375, 0.2096], ["As", 0.8754, 0.125, 0.2096], ["As", 0.6246, 0.875, 0.2096], ["As", 0.8754, 0.625, 0.2096], ["Al", 0.0, 0.25, 0.1677], ["Ga", 0.25, 0.0, 0.1677], ["Al", 0.0, 0.75, 0.1677], ["Ga", 0.25, 0.5, 0.1677], ["Al", 0.5, 0.25, 0.1677], ["Ga", 0.75, 0.0, 0.1677], ["Al", 0.5, 0.75, 0.1677], ["Ga", 0.75, 0.5, 0.1677], ["As", 0.1246, 0.125, 0.1258], ["As", 0.3754, 0.375, 0.1258], ["As", 0.1246, 0.625, 0.1258], ["As", 0.3754, 0.875, 0.1258], ["As", 0.6246, 0.125, 0.1258], ["As", 0.8754, 0.375, 0.1258], ["As", 0.6246, 0.625, 0.1258], ["As", 0.8754, 0.875, 0.1258], ["Al", 0.9997, 0.0002, 0.0843], ["Ga", 0.2538, 0.2544, 0.0815], ["Al", 0.0036, 0.4982, 0.0815], ["Ga", 0.2511, 0.746, 0.0836], ["Al", 0.5001, 0.0006, 0.0835], ["Ga", 0.7538, 0.2503, 0.083], ["Al", 0.501, 0.4941, 0.0826], ["Ga", 0.7486, 0.7496, 0.0855], ["As", 0.1305, 0.3741, 0.036], ["As", 0.3979, 0.1364, 0.0367], ["As", 0.1187, 0.8685, 0.0406], ["As", 0.3771, 0.6215, 0.0423], ["As", 0.6277, 0.3693, 0.0385], ["As", 0.8858, 0.1297, 0.0416], ["As", 0.6224, 0.8708, 0.0449], ["As", 0.8742, 0.6312, 0.0426], ["Al", 0.0329, 0.2168, 0.9947], ["Ga", 0.2269, 0.0335, 0.015], ["Al", 0.948, 0.7884, 0.9983], ["Ga", 0.277, 0.4912, 0.9951], ["Al", 0.5664, 0.2194, 0.9885], ["Ga", 0.7536, 0.9956, 0.0073], ["Al", 0.5123, 0.7375, 0.0009], ["Ga", 0.7301, 0.528, 0.0012], ["O", 0.5586, 0.268, 0.9387], ["Ti", 0.0003, 0.0731, 0.561], ["Ti", 0.7231, 0.736, 0.577], ["O", 0.8461, 0.8305, 0.5393], ["O", 0.6117, 0.8487, 0.555], ["Ti", 0.0374, 0.9246, 0.8521], ["Sr", 0.5485, 0.8749, 0.6452], ["Sr", 0.9291, 0.7637, 0.7813], ["O", 0.0202, 0.5308, 0.8062], ["O", 0.6044, 0.099, 0.5425], ["O", 0.0453, 0.8025, 0.7211], ["O", 0.0728, 0.8318, 0.8932], ["O", 0.9141, 0.3402, 0.7552], ["Ti", 0.1284, 0.093, 0.6431], ["O", 0.3762, 0.4275, 0.9567], ["Ti", 0.4931, 0.2519, 0.8871], ["O", 0.7512, 0.1808, 0.6375], ["Sr", 0.6639, 0.3143, 0.7869], ["Ti", 0.7601, 0.0682, 0.7265], ["O", 0.0504, 0.52, 0.7169], ["O", 0.9385, 0.3392, 0.8735], ["O", 0.475, 0.1214, 0.701], ["Sr", 0.4723, 0.6926, 0.5229], ["O", 0.2012, 0.5621, 0.951], ["Ti", 0.1428, 0.5974, 0.4905], ["Sr", 0.8001, 0.5625, 0.4894], ["O", 0.8784, 0.8946, 0.8457], ["O", 0.9038, 0.1011, 0.693], ["O", 0.2142, 0.6326, 0.6747], ["Sr", 0.2204, 0.777, 0.9454], ["O", 0.22, 0.0286, 0.6041], ["O", 0.884, 0.4365, 0.5417], ["Sr", 0.1444, 0.6627, 0.8541], ["O", 0.6201, 0.2371, 0.8563], ["O", 0.8217, 0.7592, 0.4573], ["Ti", 0.3012, 0.4901, 0.9092], ["O", 0.4192, 0.393, 0.8772], ["O", 0.761, 0.9515, 0.6019], ["O", 0.0577, 0.927, 0.5496], ["Ti", 0.6617, 0.593, 0.8268], ["O", 0.1107, 0.8385, 0.814], ["Sr", 0.2385, 0.4224, 0.61], ["Ti", 0.389, 0.4163, 0.5178], ["Ti", 0.9036, 0.4986, 0.5905], ["O", 0.3932, 0.1311, 0.8838], ["O", 0.6556, 0.0965, 0.9776], ["O", 0.8885, 0.6725, 0.5913], ["O", 0.6142, 0.6346, 0.9833], ["O", 0.3194, 0.4143, 0.6861], ["O", 0.4741, 0.867, 0.7171], ["O", 0.5426, 0.3207, 0.6571], ["Sr", 0.9909, 0.5015, 0.9457], ["O", 0.8026, 0.4527, 0.6277], ["O", 0.8645, 0.3853, 0.4368], ["O", 0.5935, 0.87, 0.8882], ["O", 0.6538, 0.7051, 0.6223], ["O", 0.111, 0.0663, 0.8553], ["O", 0.1777, 0.4409, 0.8806], ["O", 0.1255, 0.1368, 0.4444], ["Sr", 0.5696, 0.5055, 0.9288], ["O", 0.5129, 0.0765, 0.458], ["Ti", 0.0365, 0.4305, 0.7618], ["O", 0.3161, 0.8267, 0.5516], ["O", 0.0704, 0.189, 0.5329], ["Sr", 0.3551, 0.4415, 0.8037], ["O", 0.7712, 0.4624, 0.9527], ["O", 0.7253, 0.9717, 0.4908], ["O", 0.5513, 0.5213, 0.7985], ["O", 0.1795, 0.2342, 0.6516], ["Ti", 0.5859, 0.1688, 0.4917], ["O", 0.7155, 0.7126, 0.7958], ["O", 0.3062, 0.6049, 0.7507], ["O", 0.106, 0.7721, 0.6052], ["O", 0.847, 0.8905, 0.9791], ["O", 0.4934, 0.285, 0.5106], ["Ti", 0.8542, 0.8847, 0.4864], ["Ti", 0.826, 0.0381, 0.642], ["Ti", 0.2454, 0.8606, 0.597], ["Ti", 0.4729, 0.771, 0.8718], ["O", 0.0298, 0.5243, 0.4619], ["O", 0.3506, 0.6274, 0.8867], ["Sr", 0.3065, 0.9862, 0.8342], ["Ti", 0.2251, 0.5288, 0.7127], ["O", 0.4657, 0.338, 0.75], ["Ti", 0.7076, 0.9804, 0.5479], ["O", 0.3395, 0.8347, 0.6369], ["O", 0.1865, 0.371, 0.7598], ["O", 0.4224, 0.816, 0.97], ["O", 0.6348, 0.0353, 0.7651], ["Sr", 0.6766, 0.9153, 0.8241], ["O", 0.9785, 0.2756, 0.952], ["O", 0.8574, 0.0852, 0.5421], ["O", 0.1424, 0.1172, 0.9799], ["O", 0.6756, 0.6158, 0.5479], ["O", 0.6343, 0.6214, 0.4414], ["O", 0.7685, 0.4691, 0.8295], ["O", 0.3553, 0.0422, 0.7658], ["Sr", 0.9019, 0.2696, 0.4992], ["O", 0.7128, 0.2335, 0.4675], ["O", 0.3522, 0.8626, 0.8901], ["O", 0.98, 0.0965, 0.6159], ["Sr", 0.8555, 0.7816, 0.9106], ["Ti", 0.5969, 0.1648, 0.6619], ["O", 0.2727, 0.3096, 0.4676], ["Sr", 0.6002, 0.499, 0.6154], ["O", 0.4537, 0.5087, 0.4765], ["Sr", 0.4078, 0.128, 0.5711], ["O", 0.7125, 0.2194, 0.7201], ["O", 0.9832, 0.9581, 0.4652], ["Sr", 0.5192, 0.684, 0.7519], ["O", 0.6024, 0.6385, 0.8739], ["Sr", 0.2037, 0.9066, 0.4924], ["Sr", 0.0056, 0.6705, 0.6611], ["O", 0.3686, 0.8771, 0.4401], ["Sr", 0.787, 0.2668, 0.9213], ["O", 0.6919, 0.0067, 0.6818], ["Sr", 0.2763, 0.2069, 0.7217], ["O", 0.1375, 0.0139, 0.6909], ["Ti", 0.9977, 0.775, 0.5641], ["O", 0.9377, 0.5953, 0.8803], ["O", 0.2867, 0.2972, 0.5495], ["O", 0.4388, 0.4894, 0.5616], ["Ti", 0.9208, 0.4731, 0.8479], ["O", 0.9136, 0.8914, 0.6617], ["O", 0.2962, 0.0833, 0.5124], ["Ti", 0.4783, 0.4015, 0.701], ["O", 0.0528, 0.693, 0.524], ["Ti", 0.2202, 0.2147, 0.508], ["Ti", 0.4876, 0.0125, 0.7395], ["Sr", 0.485, 0.983, 0.934], ["O", 0.0422, 0.4831, 0.6142], ["O", 0.2212, 0.7037, 0.4616], ["Sr", 0.1197, 0.2302, 0.8979], ["O", 0.5282, 0.0823, 0.6256], ["O", 0.2414, 0.5117, 0.5185], ["O", 0.5469, 0.5388, 0.6979], ["O", 0.4715, 0.8049, 0.8201], ["Ti", 0.9816, 0.9421, 0.7063], ["Sr", 0.8712, 0.3168, 0.6811], ["O", 0.869, 0.9517, 0.7483], ["O", 0.9994, 0.7107, 0.9593], ["Sr", 0.2603, 0.8224, 0.7066]]}, "definitions": "The barrier for holes is the channel's valence edge less the insulator's, and that for electrons is the insulator's conduction edge less the channel's. By our own rule, the glass's valence edge passes over one filled level for every 20 anions, which in oxides usually puts it 0.2 to 0.7 eV under the highest, and with nitrogen can put it further. Its conduction edge passes over up to as many empty levels that are spread over fewer than ten atoms.", "run_times": ["r²SCAN and HSE06 on the channel's crystal in our DFT code (8 atoms): 41 s on 16 vCPUs (AMD EPYC).", "melt, quench and vibrations of the glass with PET-MAD, 6 runs (105 atoms): 3,037 to 3,179 s each on 4 vCPUs (AMD EPYC).", "r²SCAN relaxation of the glass in our DFT code, 6 runs (105 atoms): 158 to 1,038 s each on 16 vCPUs (AMD EPYC, Intel Xeon).", "levels of the glass in our DFT code, once with HSE06 and twice with dielectric-dependent PBE0, 6 runs (105 atoms): 430 to 1,844 s each on 16 vCPUs (AMD EPYC, Intel Xeon).", "melt and quench of the insulator on the channel with PET-MAD, 10 runs (230 atoms): 1,065 to 1,480 s each on 16 vCPUs (AMD EPYC).", "r²SCAN relaxation of the stack in our DFT code, 10 runs (230 atoms): 294 to 500 s each on 16 vCPUs (AMD EPYC, Intel Xeon)."]}